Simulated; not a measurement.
{"step": "Al(acac)Cl2* → AlCl2* + acac*", "abbreviations": {"acac": "acetylacetonate, C5H7O2"}, "face": "Ni₂Al₃(10-11)", "about": "Part of a network of reactions for the thermal atomic layer deposition of Ni2Al3 on itself. The slab was cut from the crystal at rev-vdW-DF2's lattice (a = 4.023, c = 4.895 Å), and is 8.5 Å thick, with its lowest 56% of atoms held and Al outermost. In rev-vdW-DF2 it had the lowest surface energy of 27 endings of 9 low-index faces that aren't polar, each in its smallest cell, at chemical potentials midway between those of the film's equilibria with its two neighbouring solids. In rev-vdW-DF2's tests of this slab with Cl, CO and an adatom, a finer k-mesh than the energies' moved an energy of adsorption by up to 0.01 eV (0.9%), a wider cell (where the site was the same) by 0.01 eV (0.9%), and more held layers by 0.04 eV (2.9%), where the percentages are of those energies' mean size.", "method": "Plane-wave PAW DFT in our DFT code. rev-vdW-DF2 made the structures and vibrations, from starts that learned potentials proposed, and r²SCAN+rVV10, optB88-vdW and RPBE are single points on those structures. optB88-vdW is close kin to rev-vdW-DF2, so their agreement shows little, and RPBE has no dispersion, so it binds large fragments too weakly. A star marks what is adsorbed. Each fragment is alone in its cell on a clean face, where a film that grows is crowded and rough. Energies are electronic, with no zero-point energy unless they say so. The slab is Al96Ni48, with its lowest 80 atoms held, in a cell of 1.93 nm² by 27.5 Å, with a dipole correction. Its k-mesh is 2×2 shifted for structures and 3×3 for energies, which are extrapolated from a Gaussian smearing of 0.2 eV. Each energy had a search for lower electronic states. rev-vdW-DF2's also tested for a magnet, and the other methods have spin only where it found one. Wavenumbers are with the slab held still, so by the reduced mass the stretch of a bond to one of its atoms is too low, by up to about half where that atom is much the lighter. Reactants and products are each at their lowest found, and apart, from runs that aren't among those timed here. Free molecules and solids were relaxed in rev-vdW-DF2 too, in cells and meshes of their own, and each method has one cutoff for them and the slab. Atoms count as bonded within 1.22 times the sum of their covalent radii plus 0.1 Å, and hollows of different stacking aren't told apart.", "search": "The learned potential PET-MAD began 32 scans, and refined the lowest, which it also tried at 24 other places. Another learned potential climbed from 32 copies of the lowest tops. DFT tried 3 of the lowest paths, and a lower one may exist. Moves between sites and conformers are taken to be faster than the step. One calculator jumped between all these structures, which is the likely cause of any warning on its trajectory's energy.", "known_errors": ["Against 15 barriers of small molecules on Ru, Rh, Ir and NiAl, derived from measurements (three are those of functionals that match molecular beams, one of them RPBE), the mean absolute error was 0.41 eV (46% of the mean size) in rev-vdW-DF2, 0.50 (55%) in r²SCAN+rVV10, 0.35 (39%) in optB88-vdW and 0.16 (18%) in RPBE. On average rev-vdW-DF2 put the 7 from the gas 0.56 eV (77%) too low, the 5 splittings on the surface 0.29 eV (31%) too low and the 3 recombinations 0.28 eV (22%) too high. In rev-vdW-DF2, 29 differences between them of over 0.2 eV (0.87 on average) were 58% off, and 86% had the right sign. So rev-vdW-DF2 missed our pass mark (0.2 eV and 25%, with differences under 50% off and 85% right in sign). RPBE met it. Trends between faces are barely tested. No measured case had a halogen, a precursor or a large ligand, or was on Mo or a silicide.", "In all 26 whole reactions that were checked against tabulated enthalpies (of metal halides, carbonyls and RuO₄), all four methods put the way from the gaseous precursor to the film too far uphill, by a mean 1.6 to 1.9 eV a molecule (47% to 57% of the mean size). Their spread doesn't show this error, and how it's shared among the steps is unknown.", "A random 162 steps were searched again on PET-MAD alone, about three times as hard and from another seed. In rev-vdW-DF2 its top was over 0.1 eV lower (about 14% of a typical barrier) in 24, and that much higher in 11. Only 10 of the lower ones were converged saddles that lead to the products, and those were at most 0.5 eV lower.", "As a test of the program alone, VASP made r²SCAN+rVV10 single points on the same structures for 1099 steps of smaller fragments without spin. Its barriers differed from our DFT code's by a mean 0.004 eV (0.6% of their mean size), and by at most 0.03."], "outcome": "The top is a saddle that was converged on DFT's forces, with a negative curvature along its mode. DFT relaxations from its two sides gave the structures before and after it. Those could stop at 0.05 eV/Å, so either may be a shelf and no true minimum. It's the highest point of a path of several stages, not all of which DFT followed.", "top_above_the_reactants_eV": {"rev-vdW-DF2": 1.26, "r²SCAN+rVV10": 1.53, "optB88-vdW": 1.23, "RPBE": 0.99, "range": "0.54 eV, 43% of their mean size (0.30 eV without RPBE)"}, "top_above_the_free_molecule_eV": {"rev-vdW-DF2": -1.59, "r²SCAN+rVV10": -1.53, "optB88-vdW": -1.72, "RPBE": -0.03, "range": "1.69 eV, 139% of their mean size (0.19 eV without RPBE)", "signs": "too near zero to tell"}, "reaction_energy_eV": {"rev-vdW-DF2": 0.46, "r²SCAN+rVV10": 0.66, "optB88-vdW": 0.41, "RPBE": 0.22, "range": "0.44 eV, 101% of their mean size (0.25 eV without RPBE)", "signs": "agree"}, "rates": {"about": "By transition-state theory, at kT/h over the highest in free energy of the top and the two sides, with no tunnelling, diffusion or count of equivalent paths. Where two fragments meet, a constant is per site, and is to be multiplied by both coverages. The adsorbate's atoms vibrate harmonically on a rigid slab, with imaginary modes and those under 50 cm⁻¹ raised to that, which understates the entropy of what is loosely bound.", "°C": [200, 300, 400], "forward": {"rev-vdW-DF2_zero_point_change_to_the_top_eV": -0.04, "rev-vdW-DF2_prefactor_over_the_top_at_300_°C_per_s": "2.1e+13", "log10_rate_constant_per_s": {"rev-vdW-DF2": [0.2, 2.5, 4.2], "r²SCAN+rVV10": [-2.6, 0.2, 2.2], "optB88-vdW": [0.5, 2.8, 4.4], "RPBE": [3.1, 4.9, 6.2], "range": [5.7, 4.7, 4.0], "range_without_RPBE": [3.1, 2.6, 2.2]}}, "backward": {"rev-vdW-DF2_zero_point_change_to_the_top_eV": -0.02, "rev-vdW-DF2_prefactor_over_the_top_at_300_°C_per_s": "3.9e+12", "log10_rate_constant_per_s": {"rev-vdW-DF2": [4.1, 5.6, 6.7], "r²SCAN+rVV10": [3.5, 5.1, 6.2], "optB88-vdW": [3.9, 5.5, 6.5], "RPBE": [4.5, 5.9, 6.9], "range": [1.0, 0.8, 0.7], "range_without_RPBE": [0.6, 0.5, 0.5]}}, "from_the_gas": {"about": "Of an ideal gas that is trapped at every collision, and then either leaves or takes this step, on 15 sites a nm².", "collisions_per_site_and_s_at_10_Pa": [5800.0, 5200.0, 4800.0], "log10_chance_per_collision": {"rev-vdW-DF2": [0.0, 0.0, 0.0], "r²SCAN+rVV10": [0.0, 0.0, 0.0], "optB88-vdW": [0.0, 0.0, 0.0], "RPBE": [-5.8, -5.9, -5.8], "range": [5.8, 5.9, 5.8], "range_without_RPBE": [0.0, 0.0, 0.0]}}}, "in_rev-vdW-DF2": {"apart": {"Al(acac)Cl2*": "Al to 3 Al; O to 1 Al (×2); C to 1 Al; Cl to 1 Al", "AlCl2*": "Al to 2 Al; Cl to 1 Al", "acac*": "O to 1 Al; C to 1 Al (×2); O to 2 Al"}, "along_the_path": {"before": {"eV_against_the_top_on_the_structures_mesh": -0.65, "parting_Al1–O15_Å": 1.86, "bonded": "Al to 2 Al; O to 1 Al (×2); C to 1 Al; Cl to 1 Al"}, "top": {"eV_against_the_top_on_the_structures_mesh": 0.0, "parting_Al1–O15_Å": 3.36, "bonded": "Al to 1 Al; O to 1 Al (×2); C to 1 Al; Cl to 1 Al"}, "after": {"eV_against_the_top_on_the_structures_mesh": -0.24, "parting_Al1–O15_Å": 4.93, "bonded": "Al to 4 Al; O to 1 Al (×2); C to 1 Al (×2); Cl to 1 Al"}}, "at_the_top": {"bonds_to_the_slab_Å": {"Al1–Al(s)": [2.53], "O7–Al(s)": [1.8], "C10–Al(s)": [2.11], "O15–Al(s)": [1.77], "Cl16–Al(s)": [2.42]}, "own_bonds_Å": {"C2–C6": 1.5, "C6–O7": 1.33, "C6–C8": 1.39, "C8–C10": 1.5, "C10–C11": 1.53, "C10–O15": 1.43, "Al1–Cl16": 2.31, "Al1–Cl17": 2.12}, "bader_charge_e": -2.95, "bader_charges_e": {"Al1": 0.98, "C2": 0.02, "C6": 0.57, "O7": -1.35, "C8": -0.22, "C10": -0.02, "C11": 0.03, "O15": -1.31, "Cl16": -0.87, "Cl17": -0.81}, "work_function_eV": {"clean": 3.88, "with_it": 4.21}, "largest_move_of_a_slab_atom_Å": 0.31, "wavenumbers_cm-1": "25i 48 66 69 85 99 104 118 152 162 167 180 186 217 234 268 320 331 344 377 447 462 513 553 595 661 802 842 885 945 985 1005 1008 1048 1129 1185 1328 1340 1344 1405 1413 1420 1436 1504 2900 2903 2962 2965 2991 3031 3047", "structure_Å": "Al1 0.00 0.00 2.47; C2 -4.49 3.94 3.24; H3 -4.61 4.97 3.61; H4 -5.39 3.65 2.67; H5 -4.45 3.26 4.11; C6 -3.25 3.75 2.42; O7 -3.15 2.54 1.86; C8 -2.28 4.74 2.36; H9 -2.54 5.66 2.88; C10 -0.82 4.62 2.02; C11 0.04 5.24 3.12; H12 1.10 5.23 2.82; H13 -0.05 4.67 4.05; H14 -0.24 6.29 3.32; O15 -0.42 3.27 1.82; Cl16 -2.26 -0.44 2.50; Cl17 0.65 -0.01 4.49; Al(s) 0.59 0.12 0.01; Al(s) -2.88 2.35 0.10; Al(s) -0.62 5.61 0.17; Al(s) -0.02 2.81 0.15; Al(s) -2.16 -0.57 0.09"}}, "notes": ["Whatever has over nine atoms other than H is in a wider cell than the rest. Each energy is taken against its own cell's clean slab.", "No barrier was sought between the gas and its adsorbed state."], "run_times": ["a search for a fragment's poses with the learned potential PET-MAD (161 atoms): 2,218 s on 16 vCPUs (Intel Xeon).", "a search for a step's saddles with the learned potential PET-MAD (161 atoms): 5,393 s on 16 vCPUs (Intel Xeon).", "rev-vdW-DF2 search for a saddle and its ends in our DFT code, with the learned potential PET-MAD choosing the steps, 2 runs (161 atoms): 1,939 to 4,779 s each on 16 vCPUs (Intel Xeon).", "rev-vdW-DF2 relaxation of a slab in our DFT code (144 atoms): 128 s on 16 vCPUs (Intel Xeon).", "rev-vdW-DF2 single point on a slab in our DFT code, with a search for lower electronic states, 2 runs (144 atoms): 99 to 707 s each on 16 vCPUs (AMD EPYC, Intel Xeon).", "r²SCAN+rVV10 single point on a slab in our DFT code, with a search for lower electronic states, 2 runs (144 to 161 atoms): 380 to 1,003 s each on 16 vCPUs (Intel Xeon).", "optB88-vdW single point on a slab in our DFT code, with a search for lower electronic states, 2 runs (144 to 161 atoms): 102 to 154 s each on 16 vCPUs (AMD EPYC).", "RPBE single point on a slab in our DFT code, with a search for lower electronic states, 2 runs (144 to 161 atoms): 76 to 318 s each on 16 vCPUs (AMD EPYC, Intel Xeon).", "searches for saddles and their ends with a learned potential, and not DFT (161 atoms): 31 s on one shared H100.", "a run of our DFT code that needed more memory (161 atoms): 828 s on 16 vCPUs (AMD EPYC).", "rev-vdW-DF2 single point on a slab in our DFT code, with a search for lower electronic states (161 atoms): 322 s on 32 vCPUs (AMD EPYC).", "rev-vdW-DF2 force constants of an adsorbate by finite differences in our DFT code, 3 runs (161 atoms): 1,027 to 4,084 s each on 16 vCPUs (AMD EPYC, Intel Xeon)."]}